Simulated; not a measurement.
{"formula": "RbSr2PuBr8", "space_group": "P2/m", "property": "magnetic ground state among collinear orders", "method": {"name": "r²SCAN+rVV10", "program": "dft", "known_error": "On compounds of Ce, Yb and the actinides in our tests, it told rightly whether a magnet has a net moment or is an antiferromagnet in 29 of 41, and gave moments to 30 of 43 that have no magnetic order."}, "notes": ["The moments are spins alone, and a site's is that within a sphere whose radius is about 0.4 of its atom's shortest bond.", "The values with spin–orbit coupling rest on a further run, with no atom moved and the spins started along c. All the others leave it out. A small change in an actinide's spin doesn't show that the coupling matters little.", "A partly filled 5f shell has several states in r²SCAN, and a calculation can end in one that is up to 0.1 eV per atom above the lowest, with another gap and another ranking of the magnetic orders.", "The moments on plutonium are the spins alone, without the orbital moment, which opposes the spin and is usually as large or larger. The real moments on plutonium, and their order, may be quite different, or they may vanish. With five 5f electrons plutonium's real moment is about 1 μB at most, and with six it is zero, so a larger spin here doesn't mean a larger real moment.", "r²SCAN puts the filled 5f levels of plutonium too high and the empty ones too low, so the real gap may be much wider than r²SCAN's, as it was by 1.5 to 2 eV in our tests of three dioxides.", "With spin–orbit coupling a gap in r²SCAN+rVV10 is usually too narrow, so it needn't be nearer the real one than the gap without."], "caution": "Some of these results are doubtful; see the notes after them.", "values": {"magnetic_order": "ferromagnetic", "kind_of_order_is_decided_in_this_method": false, "net_moment_μB_per_formula_unit": 5.0, "magnetisation_T": 0.13, "site_moments_μB": {"Pu": 4.8}, "with_spin_orbit": {"sizes_of_spin_moments_μB": {"Pu": 4.65}, "net_spin_moment_μB_per_formula_unit": 4.86}, "without_it_on_the_same_k_points": {"sizes_of_spin_moments_μB": {"Pu": 4.8}, "net_spin_moment_μB_per_formula_unit": 5.0}, "list_of_orders": [{"order": "spins opposed in all of the Pu–Pu pairs at 6.87 Å, all at 6.98 Å and all at 9.47 Å", "energy_meV_per_magnetic_atom": -0.6}, {"order": "spins opposed in all of the Pu–Pu pairs at 6.87 Å, all at 6.98 Å and none at 9.47 Å", "energy_meV_per_magnetic_atom": -0.6}, {"order": "spins opposed in none of the Pu–Pu pairs at 6.87 Å, all at 6.98 Å and none at 9.47 Å", "energy_meV_per_magnetic_atom": -0.5}, {"order": "spins opposed in none of the Pu–Pu pairs at 6.87 Å, all at 6.98 Å and all at 9.47 Å", "energy_meV_per_magnetic_atom": -0.5}, {"order": "parallel spins", "energy_meV_per_magnetic_atom": 0}]}, "structure": {"cell": {"a": 6.87, "b": 9.471, "c": 6.982, "beta": 90.03}, "sites": [["Rb", "1a", 0, 0, 0], ["Sr", "2l", 0.5, 0.2473, 0.5], ["Pu", "1b", 0, 0.5, 0], ["Br", "2m", 0.2547, 0, 0.6115], ["Br", "2n", 0.2456, 0.5, 0.6569], ["Br", "4o", 0.2504, 0.2828, 0.1429]], "relaxed_in": "r²SCAN+rVV10", "starting_structure": "a calculated one from the Alexandria database"}, "ground_state": {"method": "r²SCAN+rVV10", "program": "dft", "energy_above_hull_meV_per_atom": 85}, "notes_on_the_results": {"notes": ["By their coarse meshes of k-points, the list's energies can be several meV off.", "The lowest orders that were compared lie within 1 meV per magnetic atom of each other, so in this method the crystal would order only below about 10 K, if at all, unless other pairs of spins couple more strongly.", "The magnetic order is undecided, since the lowest states are too close to rank with confidence. One of them has opposed spins and no net moment, and the values are for another.", "This is the lowest state found from eight collinear starts. The list's distances and energies, per Pu, are from rougher runs with fewer k-points, on the structure relaxed from parallel spins. With the full k-points, and relaxed only where that promised a gain, the best other state lies 0.1 meV per Pu higher. The list leaves out further states, from −0.3 up."]}}